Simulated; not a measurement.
{"formula": "CsLiY2S4", "space_group": "Cmcm", "property": "electric field gradients and quadrupole couplings", "method": {"name": "r²SCAN+rVV10", "program": "dft", "known_error": "In our tests on 74 crystals, 83 quadrupole couplings of various elements lay typically 10% from the measured ones, and within 25% four times in five, though small ones can be far off."}, "notes": ["The gradients are for atoms at rest. Vzz is the tensor's principal value of largest size. A coupling is the size of eQVzz/h, for the isotope's tabulated quadrupole moment Q (Stone, IAEA, INDC(NDS)-0833, 2021). A site's number counts its element's sites in the structure's order.", "The remaining notes are on the crystal's structure and ground state.", "The gap in r²SCAN+rVV10 is typically 20 to 30% too narrow, by our tests."], "caution": "Some of these results are doubtful; see the notes after them.", "values": {"sites": {"Cs": {"Vzz_1e21_V_per_m2": -4.82, "asymmetry": 0.7, "isotope": "133Cs", "quadrupole_coupling_size_MHz": 0.399, "highest_NQR_line_MHz": 0.081}, "Li": {"Vzz_1e21_V_per_m2": -0.086, "asymmetry": 0.18, "Vzz_axis": "along a", "isotope": "7Li", "quadrupole_coupling_size_MHz": 0.083, "highest_NQR_line_MHz": 0.042}, "Y": {"Vzz_1e21_V_per_m2": 1.97, "asymmetry": 0.75}, "S1": {"Vzz_1e21_V_per_m2": 2.6, "asymmetry": 0.91, "isotope": "33S", "quadrupole_coupling_size_MHz": 4.37, "highest_NQR_line_MHz": 2.47}, "S2": {"Vzz_1e21_V_per_m2": 2.09, "asymmetry": 0.26, "isotope": "33S", "quadrupole_coupling_size_MHz": 3.5, "highest_NQR_line_MHz": 1.77}, "S3": {"Vzz_1e21_V_per_m2": 1.32, "asymmetry": 0.7, "isotope": "33S", "quadrupole_coupling_size_MHz": 2.22, "highest_NQR_line_MHz": 1.2}}}, "structure": {"cell": {"a": 4.051, "b": 13.77, "c": 14.046}, "sites": [["Cs", "4c", 0, 0.1047, 0.25], ["Li", "4c", 0, 0.8243, 0.25], ["Y", "8f", 0, 0.3654, 0.0598], ["S", "4a", 0, 0, 0], ["S", "4c", 0, 0.4102, 0.25], ["S", "8f", 0, 0.2583, 0.6028]], "relaxed_in": "r²SCAN+rVV10", "starting_structure": "a calculated one from the Alexandria database"}, "ground_state": {"method": "r²SCAN+rVV10", "program": "dft", "energy_above_hull_meV_per_atom": 14, "magnetic_order": "none"}, "notes_on_the_results": {"notes": ["Where the asymmetry is near 1, Vzz's sign and axis say little."]}, "run_times": {"this_property": ["r²SCAN+rVV10 single point with electric field gradients (16 atoms, 96 k-points): 22 s on 4 vCPUs (Intel Xeon)."]}}